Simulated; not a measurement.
{"formula": "SiC", "space_group": "P6_3mc", "property": "relaxed structure and formation energy", "method": {"name": "r²SCAN", "program": "our DFT code", "known_error": "On alloys and other crystals with few anions or none in our tests, it missed measured formation enthalpies by 0.05 eV per atom and volumes by 1.5% on average. Its competing phases and elements may have used one too. Put on one zero, their energies agreed within 0.13 meV per atom in nine of ten, but about one magnetic run in fifty ended in another state."}, "notes": ["A learned potential took the relaxation's first steps, and DFT finished it. No distortion of lower symmetry was looked for, except any that an order of spins or orbitals brings, so the crystal may be unstable against one.", "The hull is built from a list of measured and predicted phases of these elements, in the same method. Most of those were relaxed by a learned potential and then loosely by DFT, which in a few left the potential's cell as it was.", "The formation energy is relative to diamond Si and graphite.", "The list of phases keeps few compounds that are far from stable, so others may well be bound, and the lowest mixture would then be lower.", "The gap in r²SCAN is typically 20 to 30% too narrow, by our tests."], "caution": "Some of these results are doubtful; see the notes after them.", "structure": {"cell": {"a": 3.075, "c": 5.048}, "sites": [["Si", "2b", "1/3", "2/3", 0], ["C", "2b", "1/3", "2/3", 0.3758]], "relaxed_in": "r²SCAN", "before_relaxation": {"source": "a measured one from the Crystallography Open Database", "space_group": "P6_3mc", "cell": {"a": 3.076, "c": 5.048}, "sites": [["Si", "2b", "1/3", "2/3", 0], ["C", "2b", "1/3", "2/3", 0.385]]}}, "values": {"formation_energy_eV_per_atom": -0.295, "energy_above_hull_meV_per_atom": 0, "cohesive_energy_eV_per_atom": 6.44, "band_gap_eV": 2.65, "gap_is_direct": false, "least_direct_gap_eV": 4.48, "density_g_per_cm3": 3.22, "volume_Å3_per_atom": 10.34, "magnetic_order": "none", "dimensions_of_bonding": 3, "is_polar": true, "nearest_neighbours_Å": {"Si–C": 1.88}, "neighbours": {"Si": "4 C (3 at 1.88 and 1 at 1.90 Å) [SiC₄ tetrahedron]", "C": "4 Si (3 at 1.88 and 1 at 1.90 Å)"}, "shortest_distances_of_other_pairs_Å": {"Si–Si": 3.08}, "lowest_mixture_of_other_formulas": [{"formula": "C", "share_of_atoms": 0.5}, {"formula": "Si", "share_of_atoms": 0.5}], "energy_above_that_mixture_meV_per_atom": -295}, "measured": ["Measured at an unlisted temperature: a = 3.076 Å and c = 5.048 Å (Wyckoff, Crystal Structures, volume 1, 1963; COD 9008875). The relaxed volume is 0.1% smaller. In the measured cell, the relaxed fractional coordinates put every atom within 0.03 Å of its measured place.", "The measured band gap is 3.33 eV, the lowest indirect exciton gap, at an unstated temperature, taken here to be of the form with space group P6_3mc (quoted by Adachi, Optical Constants of Crystalline and Amorphous Semiconductors, 1999).", "The measured electronic permittivity is 6.84, along c, at 300 K, from measured refractive indices, on a single crystal (assessed by Adachi, Optical Constants of Crystalline and Amorphous Semiconductors, 1999).", "The measured electronic permittivity is 6.51, in the basal plane, at 300 K, from measured refractive indices, on a single crystal (assessed by Adachi, Optical Constants of Crystalline and Amorphous Semiconductors, 1999).", "The measured refractive index is 2.616, for light polarised along c, extrapolated to the long-wavelength limit, at 300 K, by minimum deviation, on a single crystal (quoted by Adachi, Optical Constants of Crystalline and Amorphous Semiconductors, 1999).", "The measured refractive index is 2.551, for light polarised in the basal plane, extrapolated to the long-wavelength limit, at 300 K, by minimum deviation, on a single crystal (quoted by Adachi, Optical Constants of Crystalline and Amorphous Semiconductors, 1999).", "A measured gap includes the effects of vibrations and of spin–orbit coupling, which usually narrow it, and an optical one is lower again by the exciton's binding. Where the gap is indirect, a value that isn't said to be direct or indirect may be the lowest direct gap.", "Measured: band gap 3.3 eV (2H, indirect).", "Measured: band gap 3.2 eV (2H).", "Measured on SiC (phase not stated): cohesive energy 6.34 eV per atom (bulk 3D crystal).", "Measured on SiC (phase not stated): cohesive energy 1230 kJ/mol.", "Measured on SiC (phase not stated): cohesive energy 294.9 kcal/mol.", "Measured: density 3.2 g/cm³ (2H wurtzite, single crystal, X-ray density, X-ray diffraction).", "Measured on SiC (cubic, beta, F-43m): formation enthalpy -65.3 kJ/mol (298.15 K).", "Measured on SiC (β, cubic, F-43m): formation enthalpy -65.3 kJ/mol (298 K).", "Measured on SiC (phase not stated): formation enthalpy -65.3 kJ/mol, or -0.338 eV/atom (298 K).", "Measured on SiC (cubic, F-43m): smallest direct gap 6.0 eV (300 K).", "Measured on SiC (3C, F-43m): smallest direct gap 6.0 eV (298 K).", "Measured: volume 10.34 Å³/atom (diffraction)."], "repeats": [{"of": "relaxation and ground state", "report": ["VASP relaxed SiC again in r²SCAN, from our DFT code's structure but with its own starting spins, with VASP's own PAW files and energies of the elements. Our DFT code's values are in brackets.", "It has space group P6_3mc, with a = 3.075 Å (3.075 Å), c = 5.046 Å (5.048 Å).", "Formation energy: −0.290 eV per atom (−0.295).", "Volume: 10.33 Å³ per atom (10.34).", "Gap: 2.66 eV (2.65)."], "run_times": {"this_calculation": ["The learned potential PET-OMat, finite-difference Hessian to precondition DFT's relaxation (4 atoms): 9 s on 4 vCPUs (Intel Xeon)."]}}], "notes_on_the_results": {"notes": ["Another structure of this formula, one from the Materials Project in space group R3m, lies 4 meV per atom below the crystal, which counts as a tie, and has nearly the same volume.", "Another structure of this formula is level with the crystal within the error of its estimate. The estimate rests on a stored DFT result in VASP's r²SCAN, shifted by a fit to the scale of our DFT code's r²SCAN. Only the shift depends on a structure that a learned potential relaxed.", "No moments survive from a start with parallel spins.", "The band gap is indirect, from Γ to K. The least direct gap lies at M."]}, "run_times": {"relaxation_and_ground_state": ["Our DFT code, r²SCAN single point, 2 runs (4 atoms): 4 s (1,152 k-points) and 5 s (320 k-points, spin-polarised) on 4 vCPUs (AMD EPYC).", "Our DFT code, r²SCAN relaxation (4 atoms, 320 k-points, 5 steps): 4 s on 4 vCPUs (AMD EPYC).", "Our DFT code, r²SCAN single point with band energies, 2 runs (4 atoms, 320 k-points): 5 s (bands at 129 k-points) and 5 s (bands at 17 k-points) on 4 vCPUs (AMD EPYC).", "Together these used 92 vCPU-seconds."]}}